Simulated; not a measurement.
{"formula": "Na6Co(SO4)4·4H2O", "space_group": "P-1", "property": "Bader charges", "method": {"name": "r²SCAN+U (U = 2.3 eV on Co), with Bader's analysis of the density", "program": "our DFT code", "known_error": "In our tests on over 100 crystals, our DFT code's and VASP's mean charges of an element differed by 0.01 e in the median, and by about 0.3 e at most, in perchlorates, where our DFT code's match a calculation with all the electrons."}, "notes": ["Sites are numbered by element in the order of the structure's list, and are given only where an element's atoms differ by 0.05 e or more.", "A Bader charge is not an oxidation state: in a salt it's usually smaller, and in an alloy it also counts how the atoms share the space.", "Our own script averages the atoms' charges, and gives any maximum of the density on a bond between two like atoms of a non-metal or metalloid to those atoms.", "The remaining notes are on the crystal's structure and ground state.", "In our tests on oxides, the gap in r²SCAN with a U missed measured ones by 0.5 eV on average, and was about as often too wide as too narrow.", "r²SCAN+U can choose the wrong magnetic order, or give one to a crystal that really has none."], "caution": "The crystal's structure or ground state is in some doubt; see the notes after the results.", "structure": {"cell": {"a": 5.891, "b": 6.765, "c": 11.349, "alpha": 107.06, "beta": 95.61, "gamma": 102.82}, "sites": [["Na", "2i", 0.0543, 0.7302, 0.6392], ["Na", "2i", 0.4087, 0.2384, 0.5361], ["Na", "2i", 0.4215, 0.8063, 0.1822], ["Co", "1a", 0, 0, 0], ["H", "2i", 0.111, 0.6299, 0.9132], ["H", "2i", 0.1656, 0.2711, 0.8874], ["H", "2i", 0.31, 0.8116, 0.91], ["H", "2i", 0.3308, 0.3304, 0.0198], ["S", "2i", 0.0264, 0.7701, 0.337], ["S", "2i", 0.3945, 0.2991, 0.2404], ["O", "2i", 0.0066, 0.6428, 0.2024], ["O", "2i", 0.045, 0.3726, 0.5885], ["O", "2i", 0.1319, 0.0863, 0.653], ["O", "2i", 0.1556, 0.1475, 0.1831], ["O", "2i", 0.207, 0.7715, 0.9674], ["O", "2i", 0.2556, 0.2131, 0.9418], ["O", "2i", 0.2782, 0.8934, 0.3832], ["O", "2i", 0.391, 0.3953, 0.374], ["O", "2i", 0.426, 0.8257, 0.7774], ["O", "2i", 0.4443, 0.4642, 0.1788]], "relaxed_in": "r²SCAN+U (U = 2.3 eV on Co)", "starting_structure": "a calculated one from the Open Quantum Materials Database"}, "values": {"mean_charges_e": {"Na": 0.9, "Co": 1.47, "H": 0.64, "S": 4.07, "O": -1.41}, "charges_of_unlike_sites_e": {"O1": -1.44, "O2": -1.46, "O3": -1.46, "O4": -1.43, "O5": -1.26, "O6": -1.27, "O7": -1.46, "O8": -1.46, "O9": -1.44, "O10": -1.44}, "mean_basin_volumes_Å3": {"Na": 8.6, "Co": 9.4, "H": 1.7, "S": 3.4, "O": 16.3}}, "ground_state": {"method": "r²SCAN+U", "program": "our DFT code", "energy_above_hull_meV_per_atom": 0, "magnetic_order": "ferromagnetic", "kind_of_order_is_decided_in_this_method": false}, "notes_on_the_results": {"notes": ["The remaining notes are on the crystal's structure and ground state.", "The magnetic order is undecided, since the lowest states are too close to rank with confidence."]}, "run_times": {"this_property": ["Our DFT code, r²SCAN+U single point with Bader charges (39 atoms, 120 k-points, spin-polarised): 3.3 min on 16 vCPUs (Intel Xeon)."]}}